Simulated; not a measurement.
{"formula": "C7H8KNO3", "space_group": "P2_1/c", "property": "band gap", "method": {"name": "HSE06, without phonons or spin–orbit coupling, but for the values that name the coupling", "program": "dft", "known_error": "In our tests on crystals other than halides to which it gave 4 to 6 eV, HSE06 missed 14 measured band gaps by 0.4 eV on average, nearly always too narrow, and 28 edges of absorption by as much, either way."}, "notes": ["Coordinates of k are in the reciprocal axes of the conventional cell."], "values": {"band_gap_eV": 4.19, "gap_type": "indirect", "valence_top_at": "zone-boundary point k = (0, 0.5, 0)", "conduction_bottom_at": "zone-boundary point k = (0.5, 0, 0)", "least_direct_gap_eV": 4.23, "least_direct_gap_at": "Γ", "band_gap_with_spin_orbit_eV": 4.19}, "structure": {"cell": {"a": 14.582, "b": 7.457, "c": 7.298, "beta": 96.78}, "sites": [["K", "4e", 0.0197, 0.2449, 0.0711], ["C", "4e", 0.1516, 0.5852, 0.7824], ["C", "4e", 0.2523, 0.5511, 0.7727], ["C", "4e", 0.2957, 0.6479, 0.6437], ["C", "4e", 0.3046, 0.075, 0.3857], ["C", "4e", 0.3877, 0.6225, 0.62], ["C", "4e", 0.3984, 0.0981, 0.3632], ["C", "4e", 0.4393, 0.4984, 0.7323], ["O", "4e", 0.1053, 0.0276, 0.3618], ["O", "4e", 0.1173, 0.7265, 0.7062], ["O", "4e", 0.1285, 0.0643, 0.8316], ["N", "4e", 0.2665, 0.1799, 0.513], ["H", "4e", 0.1402, 0.5588, 0.2926], ["H", "4e", 0.1864, 0.1143, 0.8899], ["H", "4e", 0.2075, 0.1305, 0.554], ["H", "4e", 0.2541, 0.7442, 0.5598], ["H", "4e", 0.312, 0.2307, 0.6152], ["H", "4e", 0.418, 0.699, 0.5161], ["H", "4e", 0.4385, 0.1935, 0.4519], ["H", "4e", 0.4881, 0.5231, 0.2807]], "relaxed_in": "r²SCAN+rVV10", "starting_structure": "a measured one from the Crystallography Open Database"}, "ground_state": {"method": "r²SCAN+rVV10", "program": "dft", "energy_above_hull_meV_per_atom": 109, "band_gap_eV": 3.42, "magnetic_order": "none"}, "notes_on_the_results": {"notes": ["Spin–orbit coupling doesn't change the gap in r²SCAN on this structure, and so is taken not to change HSE06's."]}, "run_times": {"this_property": ["HSE06 single point with band energies (80 atoms, 8 k-points, bands at 5 k-points): 46 s on 32 vCPUs (Intel Xeon).", "r²SCAN single point, 2 runs (80 atoms): 9 s (18 k-points) and 17 s (48 k-points) on 16 vCPUs (AMD EPYC).", "r²SCAN single point with band energies, 2 runs (80 atoms, 18 k-points): 24 s (bands at 44 k-points) and 41 s (bands at 60 k-points) on 16 vCPUs (AMD EPYC).", "r²SCAN+SOC single point with band energies (80 atoms, 18 k-points, with a search for the band edges over many further k-points): 41 s on 16 vCPUs (AMD EPYC).", "Together these used 60 vCPU-minutes.", "Of these, the runs added for a study of the band edges with spin–orbit coupling (methods run: r²SCAN, r²SCAN+SOC) used 35 vCPU-minutes.", "A calculation may also rest on runs that weren't added for it."]}}